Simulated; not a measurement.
{"formula": "La3Co2Cu", "space_group": "P2_1/c", "property": "relaxed structure and formation energy", "method": {"name": "r²SCAN", "program": "dft", "known_error": "On alloys and other crystals with few anions or none in our tests, it missed measured formation enthalpies by 0.05 eV per atom and volumes by 1.5% on average. Its competing phases and elements may have used any of our builds. Put on one zero, their energies agreed within 0.13 meV per atom in nine of ten, but about one magnetic run in fifty ended in another state."}, "notes": ["A learned potential took the relaxation's first steps, and DFT finished it. No distortion of lower symmetry was looked for, except any that an order of spins or orbitals brings, so the crystal may be unstable against one.", "The hull is built from a list of measured and predicted phases of these elements, in the same method. Most of those were relaxed by a learned potential and then loosely by DFT, which in a few left the potential's cell as it was.", "In our tests the cohesive energies of 22 transition metals missed by 0.4 eV per atom on average, and a compound carries its elements' errors in proportion.", "The states at the Fermi level are averaged over about 0.1 eV.", "A label such as La1 counts that element's sites, in the structure's order.", "The formation energy is relative to double hcp La, ferromagnetic fcc Co (lower in r²SCAN than its usual form) and fcc Cu.", "Our list of phases has no other structure of this formula, so none was compared.", "r²SCAN puts the magnetic metals Cr, Fe and Co too low in energy beside many of their compounds, so one that has been made can seem unstable, most of all where that element is among its competing phases. In our tests, the formation energies of CoSb, Co₂P, Zr₂Co, HfCo₂, FeGe, FeSi and Cr₃Si lay about 0.1 to 0.2 eV per atom above measured ones, but those of Pt's alloys with Cr or Fe (CrPt₃, FePt, FePt₃ and Fe₃Pt) lay about as far below."], "values": {"formation_energy_eV_per_atom": -0.006, "energy_above_hull_meV_per_atom": 95, "cohesive_energy_eV_per_atom": 4.2, "band_gap_eV": 0.0, "states_at_fermi_level_per_eV_per_atom": 0.63, "unenhanced_sommerfeld_coefficient_mJ_per_K2_per_mol_of_atoms": 1.48, "density_g_per_cm3": 7.18, "volume_Å3_per_atom": 23.04, "magnetic_order": "none", "dimensions_of_bonding": 3, "is_polar": false, "nearest_neighbours_Å": {"La–Co": 2.36, "Co–Cu": 2.41}, "neighbours": {"La1": "4 Co (2 at 2.58 to 2.70 and 2 at 3.24 to 3.36 Å, the nearest two 137° apart), 3 Cu (2 at 3.26 and 1 at 3.27 Å) and 10 La at 3.68 to 4.22 Å", "La2": "5 Co at 2.79 to 3.32 Å, 2 Cu at 2.97 and 3.15 Å and 7 La at 3.31 to 3.93 Å", "La3": "4 Co (1 at 2.36, 1 at 2.69 and 2 at 3.17 to 3.26 Å, the nearest two 145° apart), 3 Cu (1 at 3.08, 1 at 3.45 and 1 at 3.48 Å) and 8 La at 3.42 to 4.19 Å", "Co1": "7 La (1 at 2.36 and 6 at 2.79 to 3.36 Å), 1 Cu at 2.54 Å and 1 Co at 2.58 Å", "Co2": "1 Cu at 2.41 Å, 6 La at 2.58 to 3.32 Å and 1 Co at 2.58 Å", "Cu": "2 Co at 2.41 and 2.54 Å (168° apart) and 8 La at 2.97 to 3.48 Å"}, "lowest_mixture_of_other_formulas": [{"formula": "LaCo", "space_group": "P6_3/mmc", "share_of_atoms": 0.667, "formation_energy_eV_per_atom": -0.07, "structure_is_from": "our own calculations"}, {"formula": "LaCu", "space_group": "Pnma", "share_of_atoms": 0.333, "formation_energy_eV_per_atom": -0.162, "structure_is_from": "the Materials Project"}], "energy_above_that_mixture_meV_per_atom": 95}, "structure": {"cell": {"a": 5.995, "b": 11.646, "c": 8.394, "beta": 109.31}, "sites": [["La", "4e", 0.2056, 0.2323, 0.3452], ["La", "4e", 0.2082, 0.5852, 0.9765], ["La", "4e", 0.2899, 0.5436, 0.5838], ["Co", "4e", 0.1598, 0.5076, 0.2907], ["Co", "4e", 0.3685, 0.1396, 0.6579], ["Cu", "4e", 0.3656, 0.7005, 0.3107]], "relaxed_in": "r²SCAN", "before_relaxation": {"source": "a calculated one from the Alexandria database", "space_group": "P2_1/c", "cell": {"a": 5.969, "b": 11.671, "c": 8.555, "beta": 109.83}, "sites": [["La", "4e", 0.1936, 0.2314, 0.3418], ["La", "4e", 0.2146, 0.5872, 0.9795], ["La", "4e", 0.2945, 0.5448, 0.5913], ["Co", "4e", 0.1492, 0.5043, 0.2823], ["Co", "4e", 0.3655, 0.1375, 0.6506], ["Cu", "4e", 0.3746, 0.6969, 0.3159]]}}, "notes_on_the_results": {"notes": ["The relaxed crystal is itself among the listed phases, one from Alexandria.", "No lower state came from starting with parallel or opposed spins."]}, "run_times": {"relaxation_and_ground_state": ["The learned potential PET-OMat, first guess at the structure, which DFT may not use (24 atoms): 13 s on 4 vCPUs (AMD EPYC).", "r²SCAN single point, 18 runs: from 24 s (24 atoms, 180 k-points) to 3.9 min (48 atoms, 54 k-points, spin-polarised, light settings) on 16 vCPUs, summing to 33 min.", "r²SCAN relaxation (24 atoms, 80 k-points, 11 steps): 2.2 min on 16 vCPUs (Intel Xeon).", "r²SCAN single point with band energies (24 atoms, 90 k-points, bands at 150 k-points): 93 s on 16 vCPUs (Intel Xeon).", "Together these used 9.7 vCPU-hours."]}}